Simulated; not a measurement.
{"formula": "Cu3Au8", "space_group": "C2/m", "property": "orbital make-up of the electronic states", "method": {"name": "r²SCAN, with Löwdin's projections of the states", "program": "our DFT code", "known_error": "In our tests on 61 crystals, our DFT code and VASP agreed within 0.05 eV on a centre and 1 point on a share nine times in ten, but another choice of orbitals often changes a share by 10 to 60% of itself, and typically moves a centre by 0.1 eV, or by 0.3 for an early metal's d and 0.7 for a metal's p."}, "notes": ["Our DFT code projects the states on free atoms' orbitals, made orthogonal by Löwdin's method, and our own script averages over energy, so counts and shares are approximate.", "A shell's centre is the mean energy of the middle 80% of its filled states, over all its element's atoms, and its marks are the means around their 10% and 90% points. Its count includes its share of the bonds, so a formally empty shell has one too.", "Energies are from the Fermi level, and states are counted down to −12 eV. A shell may have gaps between its marks, so its centre is a mean and needn't be a level. Weight in a distant band can pull a mark far out, and the centre too.", "Densities of states are of both spins, and are converged to about 5%, except beside narrow peaks and in dips. Those at the Fermi level are averaged over about 0.1 eV, so beside a steep edge they take in its tail.", "These states are calculated without spin–orbit coupling, which would split Au 5d."], "caution": "Some of these results are doubtful; see the notes after them.", "values": {"filled_shells": {"Cu 3d": {"electrons_per_atom": 9.8, "centre_eV": -2.36, "lower_mark_eV": -4.1, "upper_mark_eV": -1.7}, "Au 5d": {"electrons_per_atom": 9.8, "centre_eV": -4.53, "lower_mark_eV": -6.5, "upper_mark_eV": -2.3}}, "states_at_the_fermi_level_per_eV_per_atom": 0.28, "mean_states_per_eV_per_atom_in_ranges_from_the_fermi_level": {"−1.5 to 0 eV": 0.3, "−0.3 to 0 eV": 0.28, "0 to 0.3 eV": 0.27, "0 to 1.5 eV": 0.26}, "shares_at_the_fermi_level_percent": {"Au 5d": 21, "Cu 3d": 11, "the rest": 68}, "states_at_the_fermi_level_per_eV_per_atom_of_its_element": {"Cu 3d": 0.11, "Au 5d": 0.083}}, "structure": {"cell": {"a": 9.19, "b": 3.79, "c": 10.549, "beta": 106.18}, "sites": [["Cu", "2a", 0, 0, 0], ["Cu", "4i", 0.0895, 0, 0.6326], ["Au", "4i", 0.1917, 0, 0.2773], ["Au", "4i", 0.2819, 0, 0.9129], ["Au", "4i", 0.3718, 0, 0.5449], ["Au", "4i", 0.4556, 0, 0.1842]], "relaxed_in": "r²SCAN", "starting_structure": "a calculated one from the Alexandria database"}, "ground_state": {"method": "r²SCAN", "program": "our DFT code", "energy_above_hull_meV_per_atom": 21, "magnetic_order": "none"}, "notes_on_the_results": {"notes": ["Within 1.5 eV of the Fermi level the density of states, per eV and atom and averaged over about 0.1 eV, is highest (0.53) at the lower end of that range. Within 1.5 eV of the Fermi level it is lowest (0.25) at the upper end of that range.", "The rest of the states lies in shells that aren't named, such as most elements' outer s, or in no orbital, as between the atoms. At the Fermi level it is so large that the named shells are a poor description. Most metals' empty p shells aren't projected on, so their neighbours' counts and shares take in part of that weight."]}, "run_times": {"this_property": ["Our DFT code, r²SCAN single point with density of states (11 atoms, 10×10×10 k-mesh, 19×19×19 k-mesh for the density of states): 4.5 min on 16 vCPUs (AMD EPYC)."]}}